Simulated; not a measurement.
{"formula": "Ba6As2NSe", "space_group": "P2_1/c", "property": "magnetic ground state among collinear orders", "method": {"name": "r²SCAN+rVV10", "program": "dft", "known_error": "On metals with no moment on V to Ni or in an f shell in our tests, it told rightly whether a magnet has a net moment or is an antiferromagnet in 4 of 7, gave moments to 7 of 18 that have no magnetic order, and made weak magnets' moments several times too large. Its competing phases and elements may have used any of our builds. Put on one zero, their energies agreed within 0.13 meV per atom in nine of ten, but about one magnetic run in fifty ended in another state."}, "notes": ["The moments are spins alone, and a site's is that within a sphere whose radius is about 0.4 of its atom's shortest bond.", "A label such as Ba3 counts that element's sites, in the structure's order.", "The polarisation is averaged over about 0.1 eV."], "caution": "Some of these results are doubtful; see the notes after them.", "values": {"magnetic_order": "ferromagnetic", "kind_of_order_is_decided_in_this_method": true, "net_moment_μB_per_formula_unit": 0.96, "magnetisation_T": 0.032, "site_moments_μB": {"Ba3": 0.03}, "spin_polarisation_at_fermi_level_percent": 86, "list_of_orders": [{"order": "parallel spins", "energy_meV_per_magnetic_atom": 0}, {"order": "no moments", "energy_meV_per_magnetic_atom": 8.7}]}, "structure": {"cell": {"a": 7.481, "b": 8.516, "c": 13.305, "beta": 124.09}, "sites": [["Ba", "4e", 0.0937, 0.2082, 0.4349], ["Ba", "4e", 0.2341, 0.6696, 0.4358], ["Ba", "4e", 0.36, 0.0471, 0.229], ["As", "4e", 0.2026, 0.0973, 0.748], ["N", "2a", 0, 0, 0], ["Se", "2d", 0.5, 0, 0.5]], "relaxed_in": "r²SCAN+rVV10", "starting_structure": "a calculated one from the Alexandria database"}, "ground_state": {"method": "r²SCAN+rVV10", "program": "dft", "energy_above_hull_meV_per_atom": 73}, "notes_on_the_results": {"notes": ["By their coarse meshes of k-points, the list's energies can be several meV off.", "DFT often gives a metal weak moments that the real one lacks, so this one's may not be real.", "This is the lowest state found from seven collinear starts. The list's distances and energies, per Ba, are from rougher runs with fewer k-points, on the structure relaxed from parallel spins. With the two compared states relaxed and with the full k-points, the best other state lies 8.2 meV per Ba higher. Most of the moment lies outside the spheres of the atoms that count as magnetic, so these energies aren't couplings between those atoms' spins.", "It isn't a half-metal: the minority spin has a gap of 1.25 eV, but the Fermi level lies 0.22 eV above it."]}}